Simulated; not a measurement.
{"formula": "AcAgCr2O8", "space_group": "P-3m1", "property": "refractive index and optical absorption", "method": {"name": "r²SCAN by independent particles, moved to HSE06's gap, without excitons, local fields, phonons or spin–orbit coupling", "program": "dft", "known_error": "In our tests on 54 crystals with direct gaps over 1.2 eV, it missed the refractive index measured below the gap by 3% on average, while Abbe numbers were about a quarter too high, and absorption near the edge was often only half the measured."}, "notes": ["The chromate ion also absorbs light below this gap, by an excitation within the ion, so the gap is no edge of absorption. The onsets and the Abbe number are then too high, and the index too low.", "The onsets share the error of HSE06's gap. We have no test on chromates, and in our tests on 35 oxides of other early transition metals with wide gaps, HSE06 lay 1.0 eV above the measured edge of absorption on average.", "The remaining notes are on the crystal's structure and ground state.", "The gap in r²SCAN is typically 20 to 30% too narrow, by our tests."], "values": {"refractive_index_at_long_wavelengths": 2.13, "electronic_permittivity": 4.52, "refractive_index_at_589_nm": 2.26, "refractive_index_at_589_nm_by_polarisation": {"across c": 2.29, "along c": 2.2}, "birefringence_at_long_wavelengths": 0.065, "birefringence_at_589_nm": 0.094, "abbe_number": 9.0, "onset_of_direct_absorption_at_1_per_μm_eV": 3.08, "onset_above_band_gap_eV": 0.01, "onset_of_direct_absorption_at_10_per_μm_eV": 3.2, "direct_absorption_at_589_nm_per_μm": 0, "efficiency_of_an_ideal_solar_cell_0.5_μm_thick_by_direct_absorption_percent": 3.5}, "structure": {"cell": {"a": 5.538, "c": 7.443}, "sites": [["Ag", "1a", 0, 0, 0], ["Cr", "2d", "1/3", "2/3", 0.2972], ["Ac", "1b", 0, 0, 0.5], ["O", "2d", "1/3", "2/3", 0.517], ["O", "6i", 0.1699, 0.8301, 0.2307]], "relaxed_in": "r²SCAN", "starting_structure": "a calculated one from the Alexandria database"}, "ground_state": {"method": "r²SCAN", "program": "dft", "energy_above_hull_meV_per_atom": 14, "magnetic_order": "none"}, "notes_on_the_results": {"notes": ["Every transition is moved up by 1.11 eV, which makes the least direct gap 3.08 eV, as in HSE06. That is also its band gap, to within 0.02 eV.", "The transition across r²SCAN's least direct gap, at L, is weak: its Kane energy 2|p|²/m is 0.13 eV, as a mean over polarisations (0.20 across c and 0.00 along c). The first transition at that point whose mean Kane energy is 1 eV or more lies 2.09 eV higher.", "Some polarisation reaches 1 per μm at 3.08 eV, and at 3.17 eV all of them do, a spread of 0.09 eV. By axis, it is first reached at 3.08 eV across c and 3.17 eV along c.", "Up to 10 eV, the mean ε₂, smoothed by 0.1 eV, has 6 peaks, of which the lowest in energy and the most prominent are 5.2 at 3.4 eV, 8.1 at 5.3 eV, 4.6 at 7.4 eV and 4.1 at 9.0 eV.", "Sunlight (AM1.5G) offers 1.5 mA/cm² above the band gap of 3.07 eV, of which a film 500 nm thick on a mirror, with no reflection at its front, absorbs 1.4. With only the radiative loss of a perfect absorber with that gap, a film's efficiency would be 3.5%.", "Spin–orbit coupling, which is left out, narrows the band gap by 0.09 eV, but hardly changes the least direct one."]}, "run_times": {"this_property": ["HSE06 single point with band energies (12 atoms, 48 k-points, bands at 4 k-points): 44 s on 16 vCPUs (Intel Xeon).", "r²SCAN single point with independent-particle optics, 2 runs (12 atoms, 100 k-points): 29 s (1 k-point for the optics, 41 empty bands) and 13 min (63 empty bands, k·p interpolation between the k-points) on 4 vCPUs (Intel Xeon).", "Together these used 64 vCPU-minutes."]}}